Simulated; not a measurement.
{"formula": "Sc2GeSe4", "space_group": "Fd-3m", "property": "point defect", "of": {"defect": "Se vacancy"}, "method": {"name": "HSE06 supercell at one k-point, with the atoms held where r²SCAN+rVV10 left them after a search in PBEsol, and corrected for its size", "program": "VASP 6.6.1, with our DFT code for the band gap and the permittivities, and pydefect 0.10.1 for the correction", "known_error": "Seven anion vacancies' levels were 0.5 eV from measured ones on average."}, "notes": ["Charges from +2 to 0 were calculated, in a supercell of 56 atoms whose images lie 11.3 Å apart. There, at one mean-value k-point, away from Γ, VASP relaxed six defect structures with PBEsol, and then, with r²SCAN+rVV10, the best at each charge that the defect held. A relaxation stops, often at its first step in the second functional, once it is predicted to gain under 4 meV more in the first or 8 meV in the second, and that gain is counted. One that runs out of steps may have up to 50 meV left. The size correction (after Kumagai and Oba) uses a static permittivity of 21."], "caution": "Some of these results are doubtful; see the notes after them.", "structure": {"origin_choice": 2, "cell": {"a": 11.253}, "sites": [["Sc", "16c", 0, 0, 0], ["Ge", "8b", 0.375, 0.375, 0.375], ["Se", "32e", 0.2402, 0.2402, 0.2402]], "relaxed_in": "r²SCAN+rVV10", "starting_structure": "a calculated one from the Open Quantum Materials Database"}, "values": {"host_band_gap_eV": 1.25}, "ground_state": {"method": "r²SCAN+rVV10", "program": "our DFT code", "energy_above_hull_meV_per_atom": 88, "magnetic_order": "none"}, "notes_on_the_results": {"notes": ["VASP then ran HSE06 on two of the defect's structures and on the perfect cell, with the atoms held. Those are the states that were stable in r²SCAN or might become so, and the hybrid hasn't tested any other charge. The valence-band top is the perfect cell's highest level, moved by r²SCAN's step from its k-point to the true top, and the gap of 1.2 eV is HSE06's by our DFT code.", "The study in r²SCAN has these doubts. A separate search, for the crystal's doping limits, found this defect lower, with a formation energy at the valence-band top of 4.93 eV at a charge of −2. So which charges are stable isn't settled, nor is any level or energy that this undercuts. The hybrid ran only on its structures, so a level beside a charge of +2, +1, 0 and −2 isn't settled here either.", "As the Fermi level rises through the gap, the defect's charge seems to go from +2 to +1, then 0. (+2/+1) is shallow: no deeper state of its electron was found, and a hydrogen-like model with a calculated band mass of 0.66 free-electron masses binds it by roughly 0.078 eV. (+1/0) is shallow: no deeper state of its electron was found, and a hydrogen-like model with a calculated band mass of 0.66 free-electron masses binds it by roughly 0.02 eV. No negative state was found to be stable in the gap.", "Counting from the valence-band top, the study from r²SCAN+rVV10's energies, in the same gap, has (+2/+1) shallow, about 0.078 eV from the conduction-band bottom by a hydrogen-like model; (+1/0) shallow, about 0.02 eV from the conduction-band bottom by a hydrogen-like model. Not all of that study's levels are settled.", "At a charge of +2, its nearest Ge (at first 2.63 Å away) moves about 0.3 Å inwards, and its 3 nearest Sc (at first 2.71 Å away) move about 0.35 Å outwards.", "In HSE06 some of the charge is in a band at a charge of +1, so that state is left out.", "No run was made at a negative charge, since the search stops where PBEsol shows no level of the defect's own for more electrons, so such a state isn't ruled out.", "These further numbers aren't settled. A state at a charge of +1 isn't counted, since some of the charge is in a band. If it is counted, then by HSE06's own states, at +2 and +1, (+2/+1) lies 0.29 eV below the conduction-band bottom. The energy of so spread an electron depends on the cell. At its one k-point, the perfect crystal's lowest empty level lies 0.19 eV above the conduction-band bottom, and the electron gains up to 0.09 eV by exchange with itself.", "The remaining notes are on the crystal's structure and ground state.", "Another structure of this formula, one built by analogy in space group Pnma, lies 16 meV per atom below the crystal.", "At its size, the gap in r²SCAN+rVV10 is typically 20 to 40% too narrow, by our tests, and can be under half the real one."]}, "run_times": {"this_property": ["Our DFT code, r²SCAN single point, 2 runs (14 atoms): 8 s (3×3×3 k-mesh) and 10 s (5×5×5 k-mesh) on 4 vCPUs (AMD EPYC).", "Our DFT code, r²SCAN single point with band energies, 3 runs (14 atoms, 4×4×4 k-mesh): from 12 s (bands at 15 k-points) to 16 s (bands at 33 k-points) on 4 vCPUs (AMD EPYC), summing to 42 s.", "Our DFT code, HSE06 single point with band energies (14 atoms, 4×4×4 k-mesh, bands at 2 k-points): 1.9 min on 16 vCPUs (AMD EPYC).", "Our DFT code, r²SCAN single point with band energies (14 atoms, 4×4×4 k-mesh, bands at 4 k-points): 9 s on 4 vCPUs (AMD EPYC).", "Our DFT code, r²SCAN DFPT Γ-point phonons, permittivity and Born charges with their ground state (14 atoms, 4×4×4 k-mesh, 6×6×6 k-mesh for the density and further k-points of its own for the field's response): 73 s on 16 vCPUs (AMD EPYC).", "pydefect, finite-size charge corrections, 6 runs: 2 to 3 s each on 4 vCPUs, summing to 15 s.", "Its runs, timed or not, include those on the perfect crystal, and the semilocal search for the defect's structures."]}}